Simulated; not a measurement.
{"property": "segregation of a dopant, solute or vacancy to a planar fault", "host": "Ag", "host_structure": "fcc", "fault": "coherent twin boundary on (1 1 1)", "guest": "Be on a site of Ag", "series": ["Guests on sites of Ag at the coherent twin boundary on (1 1 1) in fcc Ag"], "definition": "A segregation energy is that of the cell with the guest at a site, less that with it at the reference, 7.1 Å from the fault's middle. A negative one means that the fault binds the guest.", "method": "r²SCAN in VASP 6.6.1, with plane waves and PAW, in a fixed periodic cell of 168 sites, in which the faults lie 17 Å apart and the guest 10.1 Å from its images. The learned potential PET-MAD, which knows no charge, relaxed 12 starts, with the guest or its neighbours pushed off each site. r²SCAN relaxed every atom, from each ideal site, with no shake to break a start's symmetry. It took the PAW files Ag and Be, and our own optimiser moved the atoms. Any Bader charges are critic2's, on VASP's grid, and any moments are within the PAW spheres. The plane waves had a cutoff of 350 eV, with Gaussian smearing of 0.2 eV, and energies are taken to zero width. It was relaxed on 4×4×1 k-points, and its energy is on 6×6×2. Each final structure was run with and without spin, on the coarser mesh, and the lower state kept. PBEsol and RPBE repeated the main sites as single points on r²SCAN's structures, at 350 and 350 eV. The structures were scaled by 0.987 for PBEsol and 1.026 for RPBE, which brings the pure host to that functional's own volume. There is no spin–orbit coupling, and no vibration or temperature. Neighbours are listed out to 3.54 Å, or to 1.22 times the nearest one's distance if that is more. The clean fault's and the perfect crystal's values are from smaller cells, with their own meshes and cutoffs.", "known_errors": "No segregation energy has been checked directly. The changes that they imply in an intrinsic fault's energy missed their check against four measured alloys of Cu and Ag, with 5 to 10% of solute: all fell, as measured, but the median error was 75% (8 mJ/m²), and the three of Cu fell too far. Wider or longer cells, or denser k-meshes, moved the energies of ten substitutional solutes in nonmagnetic elemental metals by 0.005 eV (5%) on average, and at most by 0.02. Larger cells weren't tried in compounds. A search with three times the starts and no symmetry changed one of 13 cases drawn at random, none of them an interstitial, by over 0.01 eV. That was Ni in TiN, by 0.06, which can leave its site in several directions. A metal's expansion is an estimate, corrected by the finer mesh's stress and a guessed stiffness, and can differ by 0.05 Å from its relaxed structure's. Any checks and tests that are quoted were made in another program, our DFT code, on like cells. On six nonmagnetic solutes in metals, the two programs' segregation energies differed on average by 0.005 eV (6%) in r²SCAN, and 0.006 (9%) in PBEsol and RPBE.", "segregation_energy_on_the_site_nearest_the_fault's_middle_eV": {"r2SCAN": -0.013, "PBEsol": -0.018, "RPBE": -0.01}, "agreement": "A method is within 0.01 of zero, so the sign is unsure. They span 0.008, or 59% of their mean size.", "sites": [{"height_ang": 0.0, "segregation_energy_eV": {"r2SCAN": -0.013, "PBEsol": -0.018, "RPBE": -0.01}, "r2SCAN": {"without_the_guest": {"stacking": "hexagonal", "neighbours_ang": "6 Ag at 2.904, 6 Ag at 2.909"}, "neighbours_ang": "6 Ag at 2.832, 6 Ag at 2.846", "move_off_the_site_ang": 0.0, "bader_charge_e": 0.8, "segregation_on_the_coarser_mesh_eV": -0.01}}, {"height_ang": -2.38, "segregation_energy_eV": {"r2SCAN": 0.006, "PBEsol": 0.002, "RPBE": 0.004}, "r2SCAN": {"without_the_guest": {"stacking": "cubic", "neighbours_ang": "9 Ag at 2.904, 3 Ag at 2.909"}, "neighbours_ang": "3 Ag at 2.828, 9 Ag at 2.841", "move_off_the_site_ang": 0.0, "bader_charge_e": 0.8, "segregation_on_the_coarser_mesh_eV": 0.007}}, {"height_ang": -4.75, "segregation_energy_eV": {"r2SCAN": 0.0}, "r2SCAN": {"without_the_guest": {"stacking": "cubic", "neighbours_ang": "12 Ag at 2.905"}, "neighbours_ang": "6 Ag at 2.833, 6 Ag at 2.844", "move_off_the_site_ang": 0.0, "bader_charge_e": 0.8, "segregation_on_the_coarser_mesh_eV": 0.001}}, {"height_ang": -7.12, "role": "the reference", "stands_at_eV": 0.0, "r2SCAN": {"without_the_guest": {"stacking": "cubic", "neighbours_ang": "12 Ag at 2.905"}, "neighbours_ang": "6 Ag at 2.832, 6 Ag at 2.846", "move_off_the_site_ang": 0.0, "bader_charge_e": 0.8}}], "clean_fault_r2SCAN": {"energy_mJ_per_m2": 9.3, "expansion_along_the_normal_ang": 0.01, "volume_for_each_site_ang3": 17.33}, "perfect_crystal_r2SCAN": {"space_group": "Fm-3m (225)", "unstrained_cell_to_which_the_indices_refer": {"a_ang": 4.106, "b_ang": 4.106, "c_ang": 4.106, "alpha": 90.0, "beta": 90.0, "gamma": 90.0}, "bulk_modulus_at_fixed_shape_and_sites_GPa": 103}, "structures_r2SCAN": {"about": "The atoms are those nearest the guest, in Å from it, with z along the fault's normal.", "cell_ang": [[8.711, -5.029, 0.0], [0.0, 10.058, 0.0], [0.0, 0.0, 33.229]], "at_a_height_of_0.0_ang": ["Be 0.000 0.000 0.000", "Ag 1.419 0.819 -2.310", "Ag 1.419 0.819 2.310", "Ag 0.000 -1.639 -2.310", "Ag 0.000 -1.639 2.310", "Ag -1.419 0.819 -2.310", "Ag -1.419 0.819 2.310", "Ag 1.415 2.469 0.000", "Ag 2.846 -0.010 0.000", "Ag -1.431 -2.460 0.000", "Ag 1.431 -2.460 0.000", "Ag -2.846 -0.010 0.000", "Ag -1.415 2.469 0.000", "Ag -2.916 -1.683 -2.375", "Ag -2.916 -1.683 2.375", "Ag 2.916 -1.683 -2.375", "Ag 2.916 -1.683 2.375", "Ag 0.000 3.367 -2.375", "Ag 0.000 3.367 2.375", "Ag -1.449 -0.837 -4.722", "Ag -1.449 -0.837 4.722", "Ag 1.449 -0.837 -4.722", "Ag 1.449 -0.837 4.722", "Ag 0.000 1.673 -4.722", "Ag 0.000 1.673 4.722", "Ag 2.892 3.348 -2.365", "Ag 2.892 3.348 2.365", "Ag 4.345 0.831 -2.365", "Ag 4.345 0.831 2.365", "Ag -1.453 -4.179 -2.365"], "at_the_reference": ["Be 0.000 0.000 0.000", "Ag 1.419 0.819 -2.310", "Ag 0.000 -1.639 -2.310", "Ag -1.419 0.819 -2.310", "Ag -1.419 -0.819 2.311", "Ag 1.419 -0.819 2.311", "Ag 0.000 1.638 2.311", "Ag 1.423 2.465 0.001", "Ag 2.846 0.000 0.001", "Ag -1.423 -2.465 0.001", "Ag 1.423 -2.465 0.001", "Ag -2.846 0.000 0.001", "Ag -1.423 2.465 0.001", "Ag -2.912 -1.682 -2.369", "Ag 2.912 -1.682 -2.369", "Ag 0.000 3.363 -2.369", "Ag 2.913 1.682 2.371", "Ag 0.000 -3.363 2.371", "Ag -2.913 1.682 2.371", "Ag -1.449 -0.837 -4.719", "Ag 1.449 -0.837 -4.719", "Ag 0.000 1.673 -4.719", "Ag 1.449 0.837 4.721", "Ag 0.000 -1.673 4.721", "Ag -1.449 0.837 4.721", "Ag 2.894 3.347 -2.357", "Ag 4.346 0.832 -2.357", "Ag -1.452 -4.180 -2.357", "Ag 1.452 -4.180 -2.357", "Ag -4.346 0.832 -2.357"]}, "run_times": ["r²SCAN relaxation of the perfect crystal, in VASP (1 atoms): 360 s on 16 vCPUs (AMD EPYC).", "r²SCAN relaxation of a fault, with single points of it and of the perfect crystal, in VASP (14 atoms): 1,988 s on 32 vCPUs (AMD EPYC).", "a search of a guest's sites and forms on the learned potential PET-MAD (168 atoms): 55 s on 16 vCPUs (AMD EPYC).", "r²SCAN runs of the wide cell without a guest, in VASP, 2 runs (168 atoms): 3,927 to 20,328 s each on 32 vCPUs (AMD EPYC, Intel Xeon).", "r²SCAN relaxation and single point of a guest at one site, in VASP, 4 runs (168 atoms): 11,397 to 17,399 s each on 32 vCPUs (AMD EPYC).", "PBEsol search for the perfect crystal's volume, in VASP (1 atoms): 79 s on 16 vCPUs (AMD EPYC).", "PBEsol single points on r²SCAN's structures, in VASP, 3 runs (168 atoms): 5,023 to 7,775 s each on 32 vCPUs (AMD EPYC, Intel Xeon).", "RPBE search for the perfect crystal's volume, in VASP (1 atoms): 108 s on 16 vCPUs (AMD EPYC).", "RPBE single points on r²SCAN's structures, in VASP, 3 runs (168 atoms): 4,846 to 7,496 s each on 32 vCPUs (AMD EPYC, Intel Xeon)."]}